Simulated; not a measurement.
{"formula": "BiSnF5", "space_group": "Cm", "property": "refractive index and optical absorption", "method": {"name": "r²SCAN with spin–orbit coupling, by independent particles, with the shift that would give HSE06's gap without the coupling, and without excitons, local fields or phonons", "program": "dft", "known_error": "In our tests it missed 15 measured gaps of compounds of Tl, Pb or Bi by 0.4 eV on average, mostly too low, and eight refractive indices were 4% too high."}, "notes": ["Each transition is smeared by 0.1 eV, which limits how well an onset is placed.", "The remaining notes are on the crystal's structure and ground state.", "Without spin–orbit coupling, the gap in r²SCAN of a compound of Pb, Bi or Po can be far wider than the real one, as it is in PbTe and Bi₂Te₃.", "With spin–orbit coupling a gap in r²SCAN is usually too narrow, so it needn't be nearer the real one than the gap without."], "values": {"refractive_index_at_long_wavelengths": 1.85, "electronic_permittivity": 3.44, "refractive_index_at_589_nm": 1.9, "refractive_index_at_589_nm_by_polarisation": {"at 10° from a": 1.87, "nearly perpendicular to the ab plane": 1.91, "along b": 1.94}, "birefringence_at_long_wavelengths": 0.068, "birefringence_at_589_nm": 0.073, "abbe_number": 23, "onset_of_direct_absorption_at_1_per_μm_eV": 3.67, "onset_above_band_gap_eV": 0.15, "onset_of_direct_absorption_at_10_per_μm_eV": 4.93, "direct_absorption_at_589_nm_per_μm": 0, "efficiency_of_an_ideal_solar_cell_0.5_μm_thick_by_direct_absorption_percent": 0.6}, "structure": {"cell": {"a": 7.909, "b": 3.826, "c": 7.828, "beta": 113.34}, "sites": [["Bi", "2a", 0, 0, 0], ["Sn", "2a", 0.3661, 0, 0.4793], ["F", "2a", 0.0601, 0, 0.3062], ["F", "2a", 0.2724, 0, 0.9838], ["F", "2a", 0.4879, 0, 0.7815], ["F", "2a", 0.6512, 0, 0.1352], ["F", "2a", 0.7818, 0, 0.5717]], "relaxed_in": "r²SCAN", "starting_structure": "a calculated one from the Alexandria database"}, "ground_state": {"method": "r²SCAN", "program": "dft", "energy_above_hull_meV_per_atom": 67, "magnetic_order": "none"}, "notes_on_the_results": {"notes": ["Every transition is moved up by 0.74 eV, which without the coupling would make the least direct gap 4.52 eV, as in HSE06. The coupling narrows r²SCAN's least direct gap by 0.88 eV, to 2.91 eV, which the shift makes 3.64 eV. It narrows r²SCAN's band gap by 0.89 eV, and the same change turns the 4.40 eV in HSE06 into 3.52 eV.", "Some polarisation reaches 1 per μm at 3.64 eV, and at 4.12 eV all of them do, a spread of 0.48 eV. The first polarisation lies at 5° from a and the last along b, 90° apart.", "Up to 11 eV, the mean ε₂, smoothed by 0.1 eV, has peaks of 4.0 at 6.1 eV, 4.2 at 8.4 eV and 3.0 at 9.3 eV.", "Without the coupling, by the same functional and shift, absorption would reach 1 per μm at 4.55 eV, which is 0.15 eV above its band gap of 4.40 eV; the spread between polarisations would be 0.55 eV; the index at 589 nm would be 1.87; the Abbe number would be 27.6; a film's efficiency would be 0.0%."]}, "run_times": {"this_property": ["r²SCAN single point, 2 runs (7 atoms): 7 s (100 k-points) and 14 s (400 k-points) on 4 vCPUs (AMD EPYC).", "HSE06 single point with band energies (7 atoms, 64 k-points, bands at 4 k-points): 10 s on 16 vCPUs (AMD EPYC).", "r²SCAN+SOC single point with band energies (7 atoms, 100 k-points, with a search for the band edges over many further k-points): 9 s on 16 vCPUs (AMD EPYC).", "r²SCAN+SOC single point with independent-particle optics (7 atoms, 288 k-points, 7,776-point k-mesh for the optics, 112 bands): 6.9 min on 16 vCPUs (AMD EPYC).", "r²SCAN single point with independent-particle optics (7 atoms, 288 k-points, 7,776-point k-mesh for the optics, 56 bands): 80 s on 16 vCPUs (AMD EPYC).", "r²SCAN single point with independent-particle optics (7 atoms, 192 k-points, 56 bands, k·p interpolation between the k-points): 27 s on 4 vCPUs (AMD EPYC).", "Together these used 2.3 vCPU-hours."]}}